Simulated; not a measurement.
{"formula": "CaCu6Sn6", "space_group": "Immm", "property": "orbital make-up of the electronic states", "method": {"name": "r²SCAN, with Löwdin's projections of the states", "program": "our DFT code", "known_error": "In our tests on 61 crystals, our DFT code and VASP agreed within 0.05 eV on a centre and 1 point on a share nine times in ten, but another choice of orbitals often changes a share by 10 to 60% of itself, and typically moves a centre by 0.1 eV, or by 0.3 for an early metal's d and 0.7 for a metal's p."}, "notes": ["Our DFT code projects the states on free atoms' orbitals, made orthogonal by Löwdin's method, and our own script averages over energy, so counts and shares are approximate.", "A shell's centre is the mean energy of the middle 80% of its filled states, over all its element's atoms, and its marks are the means around their 10% and 90% points. Its count includes its share of the bonds, so a formally empty shell has one too.", "Energies are from the Fermi level, and states are counted down to −12 eV, or −17 for Sn 5s and Sn 5p. A shell may have gaps between its marks, so its centre is a mean and needn't be a level. Weight in a distant band can pull a mark far out, and the centre too.", "Densities of states are of both spins, and are converged to about 5%, except beside narrow peaks and in dips. Those at the Fermi level are averaged over about 0.1 eV, so beside a steep edge they take in its tail.", "The rest of the states lies in shells that aren't named, such as most elements' outer s, or in no orbital, as between the atoms. Most metals' empty p shells aren't projected on, so their neighbours' counts and shares take in part of that weight.", "The empty d shell of Ca is projected on for the shares, and not for the counts.", "The d shell of Ca is wide enough to take in part of the neighbours' states, so its weight at the Fermi level can be too high.", "These states are calculated without spin–orbit coupling, which would split Sn 5p.", "The remaining notes are on the crystal's structure and ground state.", "r²SCAN puts grey tin, the reference for Sn, about 0.1 eV per atom too far below white tin, the metal (against the real difference in Mehl et al., arXiv:2010.07168). So a metal's formation energy can be about 0.1 eV too high for each Sn atom, as our fit to measured intermetallics also finds, with a wide scatter. That changes its energy above the hull only where elemental Sn is a competing phase."], "values": {"filled_shells": {"Cu 3d": {"electrons_per_atom": 9.8, "centre_eV": -3.56, "lower_mark_eV": -4.5, "upper_mark_eV": -2.6}, "Sn 5s": {"electrons_per_atom": 1.6, "centre_eV": -7.54, "lower_mark_eV": -10.6, "upper_mark_eV": -1.8}, "Sn 5p": {"electrons_per_atom": 3.0, "centre_eV": -3.71, "lower_mark_eV": -7.8, "upper_mark_eV": -0.9}}, "states_at_the_fermi_level_per_eV_per_atom": 0.3, "mean_states_per_eV_per_atom_in_ranges_from_the_fermi_level": {"−1.5 to 0 eV": 0.33, "−0.3 to 0 eV": 0.31, "0 to 0.3 eV": 0.32, "0 to 1.5 eV": 0.36}, "shares_at_the_fermi_level_percent": {"Sn 5p": 49, "Sn 5s": 16, "Cu 3d": 14, "Ca 3d": 7, "the rest": 13}, "states_at_the_fermi_level_per_eV_per_atom_of_its_element": {"Ca 3d": 0.28, "Cu 3d": 0.092, "Sn 5s": 0.1, "Sn 5p": 0.32}}, "structure": {"cell": {"a": 5.554, "b": 8.964, "c": 9.633}, "sites": [["Ca", "2a", 0, 0, 0], ["Cu", "4h", 0, 0.249, 0.5], ["Cu", "8k", 0.25, 0.25, 0.25], ["Sn", "4g", 0, 0.3387, 0], ["Sn", "4i", 0, 0, 0.3348], ["Sn", "4j", 0.5, 0, 0.1665]], "relaxed_in": "r²SCAN", "starting_structure": "a calculated one from the Alexandria database"}, "ground_state": {"method": "r²SCAN", "program": "our DFT code", "energy_above_hull_meV_per_atom": 103, "magnetic_order": "none"}, "notes_on_the_results": {"notes": ["Within 1.5 eV of the Fermi level the density of states, per eV and atom and averaged over about 0.1 eV, is highest (0.53) at +1.45 eV. Within 1.5 eV of the Fermi level it is lowest (0.28) at −0.55 eV."]}, "run_times": {"this_property": ["Our DFT code, r²SCAN single point with density of states, 2 runs (13 atoms, 8×8×8 k-mesh, 14×14×14 k-mesh for the density of states): 50 s each on 16 vCPUs (AMD EPYC).", "Of these, the runs added for the analysis of the shells (methods run: r²SCAN) used 13 vCPU-minutes.", "Of these, the runs added for the analysis of the Fermi level (methods run: r²SCAN) used 13 vCPU-minutes.", "A calculation may also rest on runs that weren't added for it."]}}